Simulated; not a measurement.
{"formula": "RbCuThTe3", "space_group": "Cmcm", "property": "effective masses", "method": {"name": "r²SCAN+rVV10 without spin–orbit coupling or phonons, as the bare bands' conductivity masses, averaged over each edge's carriers at 300 K", "program": "The DFT code and BoltzTraP2 26.3.1", "known_error": "We have no test on the bands of thorium, whose masses depend strongly on the functional."}, "notes": ["A carrier's mass is the harmonic mean over directions.", "The distance to the next band is the least at one k-point, among the states within 0.1 eV of the edge.", "In reality an actinide's 5f bands are much changed by spin–orbit coupling and by correlation, which are left out, so the figures for any edge that is made of them are only a rough guide.", "Coordinates of k are in the reciprocal axes of the conventional cell.", "The remaining notes are on the crystal's structure and ground state.", "r²SCAN+rVV10 puts Cu's and Ag's filled d levels too high, so such a compound's gap is typically 0.6 to 1.1 eV too narrow, and can close.", "With spin–orbit coupling a gap in r²SCAN+rVV10 is usually too narrow, so it needn't be nearer the real one than the gap without."], "values": {"electron_mass_mₑ": 0.79, "electron_masses_by_direction_mₑ": {"along a": 0.43, "along b": 1.3, "along c": 1.5}, "electron_density_of_states_mass_mₑ": 0.86, "effective_density_of_conduction_states_at_300_K_per_cm3": 2e+19, "conduction_bottom_at": "zone-boundary point k = (0, 1, 0)", "distance_to_the_next_conduction_band_eV": 0.16, "hole_mass_mₑ": 0.75, "hole_masses_by_direction_mₑ": {"along a": 0.32, "along c": 1.4, "along b": 6.0}, "hole_density_of_states_mass_mₑ": 1.2, "effective_density_of_valence_states_at_300_K_per_cm3": 3.2e+19, "valence_top_at": "Γ", "distance_to_the_next_valence_band_eV": 0.17}, "structure": {"cell": {"a": 4.427, "b": 15.89, "c": 11.613}, "sites": [["Rb", "4c", 0, 0.2551, 0.25], ["Cu", "4c", 0, 0.5317, 0.25], ["Th", "4a", 0, 0, 0], ["Te", "4c", 0, 0.9342, 0.25], ["Te", "8f", 0, 0.3701, 0.5668]], "relaxed_in": "r²SCAN+rVV10", "starting_structure": "a calculated one from the Alexandria database"}, "ground_state": {"method": "r²SCAN+rVV10", "program": "dft", "energy_above_hull_meV_per_atom": 0, "magnetic_order": "none"}, "run_times": {"this_property": ["r²SCAN+rVV10 single point with band energies, 6 runs (12 atoms, 24 k-points): from 10 s (bands at 34 k-points) to 29 s (bands at 320 k-points) on 16 vCPUs (Intel Xeon), summing to 2.4 min.", "BoltzTraP2, band interpolation and Boltzmann transport (12 atoms, 6 bands, 589 irreducible k-points): 10 s on 4 vCPUs (AMD EPYC).", "Together these used 39 vCPU-minutes."]}}